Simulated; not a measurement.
{"formula": "Ge2TeSe", "space_group": "R3m", "property": "self-trapping of a carrier as a small polaron", "of": {"carrier": "electron"}, "method": {"name": "r²SCAN+rVV10 supercell at one k-point, searched from several distortions in PBEsol, with the carrier's self-interaction avoided by taking its energy from an orbital of the distorted, neutral cell and its forces from a run with a twentieth of it, and corrected for the cell's size", "program": "VASP 6.6.1, with our DFT code for the permittivities, and pydefect 0.10.1 for the correction", "known_error": "In 34 cases in oxides and halides, of which only three were free holes, it agreed with measurement on whether a carrier traps itself."}, "notes": ["The values leave out spin–orbit coupling.", "The remaining notes are on the crystal's structure and ground state.", "With spin–orbit coupling a gap in r²SCAN+rVV10 is usually too narrow, so it needn't be nearer the real one than the gap without."], "caution": "Some of these results are doubtful; see the notes after them.", "values": {"trapping_energy_eV": null}, "structure": {"cell": {"a": 3.941, "c": 23.933}, "sites": [["Ge", "3a", 0, 0, 0], ["Ge", "3a", 0, 0, 0.17], ["Te", "3a", 0, 0, 0.5681], ["Se", "3a", 0, 0, 0.3864]], "relaxed_in": "r²SCAN+rVV10", "starting_structure": "a calculated one from the Alexandria database"}, "ground_state": {"method": "r²SCAN+rVV10", "program": "our DFT code", "energy_above_hull_meV_per_atom": 85, "magnetic_order": "none"}, "notes_on_the_results": {"notes": ["The supercell has 48 atoms, and its images lie 11.4 Å apart. In that cell, at one mean-value k-point, away from Γ, VASP relaxed four starting distortions with PBEsol. In r²SCAN+rVV10, at that k-point, the undistorted cell's lowest empty orbital is 65% on Ge, 21% on Te and 13% on Se, counting only what lies within spheres about the atoms, which would miss much of it if it is s-like. The electron's level is the energy of the lowest empty orbital of the distorted, neutral cell.", "Self-trapping energy: not settled, since from one starting structure its level reached the other band edge, which a semilocal gap puts too near, and the method can't follow it there.", "No starting structure that finished left the electron localised.", "The remaining notes are on the crystal's structure and ground state.", "Another structure of this formula, one from the Materials Project in space group R-3m, whose strongest bonds, judged by their lengths, form a three-dimensional network, lies 11 meV per atom below the crystal.", "In r²SCAN+rVV10, a gap as narrow as this crystal's is often half the real one, or less."]}, "run_times": {"this_property": ["Our DFT code, r²SCAN single point, 2 runs (4 atoms): 5 s (100 k-points) and 7 s (432 k-points) on 4 vCPUs (AMD EPYC).", "Our DFT code, r²SCAN single point with band energies, 5 runs (4 atoms, 256 k-points): from 6 s (bands at 23 k-points) to 10 s (bands at 152 k-points) on 4 vCPUs (AMD EPYC), summing to 36 s.", "Our DFT code, r²SCAN DFPT Γ-point phonons, permittivity and Born charges with their ground state (4 atoms, 256 k-points, 864-point k-mesh for the density and further k-points of its own for the field's response): 37 s on 16 vCPUs (AMD EPYC)."]}}